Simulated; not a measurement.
{"material": "amorphous SiO₂/largely crystalline HfO₂ with an oxide layer of Tb", "family": "dipole layers between amorphous silica and largely crystalline hafnia", "design": {"dopant": "Tb", "codopant": null, "share": 50}, "added_cations_1e14_per_cm2": {"Tb": 7.26}, "method": "Learned potentials made this structure. NEP89 quenched the two films, and PET-MAD relaxed them, and then, with every mass set to 25 u, melted the middle of the stack at 5000 K, held it at 3200 K for 4.5 ps, cooled it to 1400 K in 9 ps and then to 100 K, and relaxed it. r²SCAN in our DFT code at 500 eV (PAW, Γ point, dipole correction) then relaxed it for up to 12 steps, towards 0.12 eV/Å. Atoms tagged 0 stayed where the potentials put them, and those tagged 2 moved as one body. The undoped stacks' and crystalline oxides' values were calculated beforehand in our DFT code, with the same PAW files. A threshold shift is the vacuum step of a blank, which is the same stack with a layer of HfO₂, less this stack's. The learned potential is poor for open 4f shells, so it melted Y in place of Tb, and only the DFT relaxation tells the two apart. There Tb is trivalent, with its 4f electrons held in the core, so their levels are left out of the gap.", "check_against_measurements": "This method missed its check: for six elements, differences between mean shifts were 0.32 V off, where 0.25 was allowed and predicting no change gives 0.44. That supports a large change's direction, and not its size. The other quantities are unchecked. No measured shift was compared for Tb.", "limits": "There is no silicon channel, gate metal or fixed charge, and the layer was put at the interface by hand. The potentials have no explicit long-range electrostatics. PET-MAD's energies favour large dipoles more than r²SCAN's do, so it probably exaggerates differences between layers. The slab's free faces can set its gap. The melt's height is fixed by an assumed volume for each oxide, which the added thickness mostly repeats.", "note": "This is one small glass. Its step scatters from glass to glass by 0.6 to 1.2 V, depending on the layer, so only the mean of many is a prediction. A state's shares are as our DFT code divides it among the atoms, and another division would give other shares.", "caution": "Some of these results are doubtful; see the notes after them.", "zero_of_the_shifts": "The blank only adds HfO₂ to HfO₂, which should shift nothing, yet its vacuum step lies 0.26 ± 0.05 V from that of the stack with no layer, for an unknown cause. So the zero of these shifts is unsure by about that much, and those from the blank were mostly more negative than the measured ones.", "threshold_shift_of_all_cells_V": {"mean": -0.387, "standard_error": 0.08, "cells": 128, "mean_from_the_stack_with_no_layer": -0.123}, "r2SCAN": {"vacuum_step_hafnia_less_silica_eV": -2.566, "slab_gap_eV": 3.032, "highest_filled_state_shares": {"O": 0.96, "Si": 0.04, "Hf": 0.0, "Tb": 0.01}, "lowest_empty_state_shares": {"O": 0.4, "Si": 0.0, "Hf": 0.6, "Tb": 0.0}, "threshold_shift_V": 1.476, "largest_force_left_eV_per_angstrom": 0.102, "dopants": {"Tb": {"effective_coordination_number": 5.57, "oxygen_bond_angstrom": 2.303, "share_of_its_oxygens_on_Si": 0.48, "share_of_its_oxygens_on_Hf": 0.52}}, "Si_O_Si_bridges": 41, "oxygens_on_one_Si": 14, "O_O_bonds": 0}, "structure_from_the_learned_potentials": {"cell_angstrom": [10.5, 10.5, 29.0], "elements": "O O O Si O O Si Si O O O O O O Si O O Si Si O O O Si O O Si Si Si Si O O O Si Si O O O O O O O O O Si O Si O O O O O O Si Si Si O Si O Si O Si O O Si O Si Si O O O O O O O Hf Hf O O O Hf O O O Hf O Hf Hf O O O O Hf O Hf O O Hf O Hf O Hf O O Hf O Hf O O O O O O Hf O O O O Hf Hf Hf O O O O O Hf O Hf O O O Hf Hf Hf O O Hf O Hf O O O O O Tb O Tb O O O Tb O Tb O Tb Tb O O O Tb O O Tb O", "tags": "01010100010011000111100111110000001010000111001100110011100000001111001121211112211112222111111121111222212212222111221122211112121121122122112111111111111111111111", "positions_angstrom": [[1.491, 1.993, 8.851], [1.952, 4.376, 10.165], [9.067, 2.102, 5.346], [4.688, 8.541, 11.874], [9.126, 8.83, 7.503], [4.252, 7.083, 12.473], [10.117, 4.784, 8.227], [3.852, 3.66, 6.515], [1.049, 8.034, 7.57], [4.742, 8.562, 10.263], [8.272, 7.332, 5.503], [5.706, 0.946, 8.073], [7.677, 2.276, 9.642], [0.25, 10.168, 9.011], [5.2, 6.271, 7.129], [8.322, 10.027, 5.308], [3.523, 3.583, 8.075], [0.761, 0.935, 9.847], [9.876, 2.723, 15.766], [10.139, 4.251, 16.196], [8.837, 8.916, 11.772], [2.605, 4.09, 5.602], [10.39, 8.672, 8.506], [5.377, 2.023, 12.14], [8.432, 6.278, 11.586], [8.963, 2.984, 10.376], [7.461, 9.83, 11.604], [8.344, 5.034, 12.652], [1.323, 4.971, 5.977], [8.034, 4.657, 5.699], [4.728, 7.453, 6.123], [4.507, 6.543, 8.576], [7.152, 0.854, 8.824], [3.943, 8.838, 6.419], [1.634, 0.319, 11.065], [4.949, 4.838, 6.425], [9.7, 4.331, 9.74], [9.481, 3.463, 7.523], [6.614, 1.457, 5.627], [8.233, 0.871, 7.605], [0.058, 4.29, 5.237], [7.247, 10.234, 10.007], [0.521, 2.305, 14.673], [3.737, 7.834, 9.222], [1.112, 4.947, 7.605], [1.286, 8.006, 5.957], [10.047, 1.747, 10.635], [3.551, 2.364, 10.362], [4.82, 10.1, 5.992], [6.773, 6.34, 7.39], [8.674, 3.553, 11.904], [9.93, 7.72, 9.737], [9.26, 3.594, 5.906], [5.319, 1.043, 6.482], [2.585, 3.176, 9.336], [3.614, 9.63, 12.454], [3.933, 2.596, 11.908], [9.29, 6.03, 7.588], [9.034, 8.709, 5.879], [0.013, 8.662, 5.229], [8.076, 6.075, 6.506], [2.578, 8.879, 5.569], [1.52, 6.485, 5.48], [8.101, 0.973, 5.982], [2.455, 7.388, 10.025], [2.359, 0.12, 12.508], [9.57, 7.471, 11.325], [0.396, 7.043, 12.098], [3.565, 8.89, 7.998], [4.25, 2.17, 6.086], [6.206, 9.018, 12.248], [7.763, 0.612, 12.568], [7.074, 5.455, 23.064], [6.048, 0.274, 19.831], [4.362, 5.692, 23.164], [5.186, 8.94, 19.297], [3.141, 3.439, 17.056], [8.589, 0.172, 18.506], [8.472, 5.768, 17.676], [4.479, 1.79, 23.204], [8.386, 0.341, 23.206], [2.981, 8.757, 15.663], [7.699, 4.017, 19.972], [1.819, 7.826, 18.633], [5.266, 6.994, 19.136], [7.144, 7.383, 22.378], [1.58, 3.648, 21.595], [5.441, 7.405, 23.597], [0.16, 3.573, 23.183], [2.518, 0.869, 16.149], [3.402, 9.137, 18.375], [8.584, 2.231, 18.904], [4.574, 1.256, 17.899], [4.403, 1.478, 19.844], [8.397, 1.471, 20.835], [5.835, 9.085, 17.322], [9.737, 9.163, 22.999], [2.373, 4.13, 19.81], [4.074, 5.312, 19.279], [10.497, 7.19, 19.502], [9.233, 8.942, 19.262], [8.203, 8.141, 23.771], [8.49, 6.265, 21.233], [9.353, 5.192, 22.758], [5.87, 2.039, 21.771], [5.225, 3.122, 17.105], [2.893, 2.199, 22.122], [5.073, 5.479, 21.349], [5.699, 0.65, 15.416], [2.508, 5.105, 22.601], [3.157, 0.082, 23.363], [8.662, 9.096, 21.289], [6.564, 3.961, 21.616], [5.531, 4.996, 17.73], [3.735, 9.875, 21.01], [2.434, 1.15, 19.695], [10.436, 6.852, 23.244], [4.352, 9.019, 22.833], [6.541, 6.871, 17.246], [4.184, 10.257, 16.448], [4.81, 3.74, 23.678], [5.67, 0.1, 23.324], [8.198, 3.379, 22.662], [8.504, 2.183, 15.013], [10.088, 3.637, 19.06], [9.242, 5.416, 19.473], [4.909, 3.383, 19.631], [9.564, 1.884, 22.541], [2.766, 6.244, 17.788], [0.385, 0.435, 23.151], [2.702, 6.996, 20.245], [9.482, 6.128, 15.779], [7.006, 0.199, 21.698], [2.87, 6.756, 15.855], [0.499, 9.322, 18.162], [3.056, 7.433, 23.06], [1.866, 0.303, 21.63], [3.666, 4.068, 12.543], [1.472, 6.91, 21.852], [5.977, 8.854, 21.431], [0.512, 1.889, 21.095], [0.219, 5.207, 21.207], [1.014, 8.879, 21.967], [7.778, 7.199, 15.739], [9.769, 0.756, 13.433], [5.069, 3.399, 15.116], [0.931, 9.752, 15.881], [2.901, 1.653, 12.905], [0.698, 7.242, 16.125], [1.23, 10.207, 13.585], [2.212, 5.983, 11.563], [7.138, 2.334, 17.543], [1.53, 2.608, 18.282], [7.656, 8.001, 18.743], [2.678, 3.024, 14.854], [7.648, 0.214, 16.451], [2.694, 5.307, 14.568], [6.868, 4.646, 13.233], [10.054, 1.868, 17.179], [6.593, 2.28, 13.766], [9.377, 10.108, 15.221], [4.904, 6.659, 15.775], [4.977, 5.472, 13.837], [9.263, 5.388, 13.936]]}, "structure_after_r2SCAN": {"cell_angstrom": [10.5, 10.5, 29.0], "elements": "O O O Si O O Si Si O O O O O O Si O O Si Si O O O Si O O Si Si Si Si O O O Si Si O O O O O O O O O Si O Si O O O O O O Si Si Si O Si O Si O Si O O Si O Si Si O O O O O O O Hf Hf O O O Hf O O O Hf O Hf Hf O O O O Hf O Hf O O Hf O Hf O Hf O O Hf O Hf O O O O O O Hf O O O O Hf Hf Hf O O O O O Hf O Hf O O O Hf Hf Hf O O Hf O Hf O O O O O Tb O Tb O O O Tb O Tb O Tb Tb O O O Tb O O Tb O", "tags": "01010100010011000111100111110000001010000111001100110011100000001111001121211112211112222111111121111222212212222111221122211112121121122122112111111111111111111111", "positions_angstrom": [[1.491, 1.993, 8.851], [1.959, 4.375, 10.177], [9.067, 2.102, 5.346], [4.839, 8.579, 11.728], [9.126, 8.83, 7.503], [4.369, 7.149, 12.332], [10.117, 4.784, 8.227], [3.852, 3.66, 6.515], [1.049, 8.034, 7.57], [4.931, 8.57, 10.131], [8.272, 7.332, 5.503], [5.706, 0.946, 8.073], [7.656, 2.29, 9.608], [0.277, 10.145, 9.041], [5.2, 6.271, 7.129], [8.322, 10.027, 5.308], [3.523, 3.583, 8.075], [0.766, 0.944, 9.822], [10.267, 2.734, 15.39], [10.872, 4.192, 15.844], [8.981, 8.987, 11.729], [2.605, 4.09, 5.602], [10.39, 8.672, 8.506], [5.638, 2.292, 11.857], [8.604, 6.309, 11.582], [8.957, 2.971, 10.308], [7.569, 9.835, 11.548], [8.613, 5.029, 12.594], [1.323, 4.971, 5.977], [8.034, 4.657, 5.699], [4.728, 7.453, 6.123], [4.507, 6.543, 8.576], [7.152, 0.854, 8.824], [3.943, 8.838, 6.419], [1.609, 0.455, 11.12], [4.949, 4.838, 6.425], [9.706, 4.328, 9.734], [9.481, 3.463, 7.523], [6.614, 1.457, 5.627], [8.233, 0.871, 7.605], [0.058, 4.29, 5.237], [7.31, 10.214, 9.968], [0.832, 2.205, 14.27], [3.799, 7.857, 9.209], [1.112, 4.947, 7.605], [1.286, 8.006, 5.957], [10.013, 1.718, 10.576], [3.571, 2.339, 10.311], [4.82, 10.1, 5.992], [6.773, 6.34, 7.39], [8.707, 3.522, 11.844], [9.99, 7.694, 9.727], [9.26, 3.594, 5.906], [5.319, 1.043, 6.482], [2.584, 3.18, 9.326], [3.796, 9.72, 12.209], [4.108, 2.635, 11.781], [9.29, 6.03, 7.588], [9.034, 8.709, 5.879], [0.013, 8.662, 5.229], [8.076, 6.075, 6.506], [2.578, 8.879, 5.569], [1.52, 6.485, 5.48], [8.101, 0.973, 5.982], [2.555, 7.466, 10.095], [2.55, 0.187, 12.428], [9.7, 7.53, 11.324], [0.523, 7.189, 12.129], [3.565, 8.89, 7.998], [4.25, 2.17, 6.086], [6.349, 8.984, 12.194], [7.863, 0.628, 12.47], [7.369, 5.46, 22.643], [6.221, 0.282, 19.468], [4.657, 5.697, 22.743], [5.266, 8.973, 18.934], [3.563, 3.704, 16.854], [8.832, 0.181, 18.149], [8.89, 5.605, 17.216], [4.774, 1.794, 22.782], [8.681, 0.346, 22.785], [3.226, 9.055, 15.241], [8.046, 4.001, 19.576], [1.976, 7.787, 18.14], [5.575, 7.063, 18.716], [7.439, 7.388, 21.956], [1.875, 3.653, 21.173], [5.736, 7.41, 23.176], [0.455, 3.577, 22.762], [2.747, 1.165, 16.035], [3.568, 9.161, 17.906], [8.928, 2.232, 18.506], [4.873, 1.403, 17.55], [4.737, 1.645, 19.469], [8.686, 1.474, 20.429], [6.06, 9.241, 16.981], [10.032, 9.168, 22.578], [2.743, 4.128, 19.436], [4.348, 5.37, 18.759], [10.739, 7.177, 19.074], [9.524, 8.959, 18.877], [8.498, 8.146, 23.349], [8.784, 6.27, 20.812], [9.647, 5.197, 22.336], [6.164, 2.044, 21.349], [5.582, 3.21, 16.737], [3.188, 2.204, 21.7], [5.368, 5.484, 20.928], [5.916, 0.834, 15.102], [2.803, 5.11, 22.18], [3.452, 0.086, 22.942], [8.956, 9.101, 20.867], [6.859, 3.966, 21.194], [5.978, 5.093, 17.266], [3.915, 9.685, 20.601], [2.803, 1.178, 19.334], [10.73, 6.857, 22.822], [4.647, 9.024, 22.412], [6.889, 6.919, 16.808], [4.423, 10.432, 16.126], [5.104, 3.744, 23.257], [5.965, 0.105, 22.902], [8.492, 3.384, 22.241], [8.844, 2.343, 14.691], [10.442, 3.623, 18.661], [9.559, 5.376, 19.079], [5.343, 3.5, 19.205], [9.859, 1.889, 22.119], [3.211, 6.357, 17.3], [0.68, 0.44, 22.73], [2.922, 6.935, 19.755], [9.934, 6.118, 15.535], [7.301, 0.204, 21.276], [3.245, 7.062, 15.442], [0.8, 9.458, 17.962], [3.35, 7.438, 22.638], [2.161, 0.308, 21.209], [3.755, 4.095, 12.431], [1.767, 6.915, 21.431], [6.272, 8.858, 21.009], [0.801, 1.89, 20.668], [0.508, 5.202, 20.776], [1.309, 8.884, 21.545], [8.232, 7.165, 15.364], [10.01, 0.729, 13.067], [5.239, 3.506, 14.786], [1.125, 10.118, 15.732], [3.21, 1.66, 12.849], [1.072, 7.343, 16.124], [1.468, 10.183, 13.49], [2.291, 6.003, 11.604], [7.478, 2.36, 17.166], [1.907, 2.624, 17.857], [8.078, 7.951, 18.179], [2.849, 3.304, 14.614], [7.837, 0.207, 16.138], [2.858, 5.598, 14.227], [7.189, 4.75, 13.302], [10.408, 1.814, 16.78], [6.871, 2.39, 13.54], [9.584, 10.179, 14.934], [5.246, 6.853, 15.366], [5.228, 5.524, 13.543], [9.72, 5.241, 13.741]]}, "notes_on_the_results": {"known_limit": "Where our DFT code holds a lanthanide's 4f shell in the core, it uses pslibrary's PAW files with an added f projector. That projector was set by agreement with VASP, so a repeat in VASP isn't wholly independent. "}, "run_times": ["melt and quench of 2 cells with the learned potential PET-MAD, 64 runs (164 atoms): 2,140 to 5,360 s each on 4 vCPUs (AMD EPYC, Intel Xeon).", "r²SCAN relaxation in our DFT code, 128 runs (164 atoms): 125 to 1,209 s each on 16 vCPUs (AMD EPYC, Intel Xeon).", "HSE06 single point in our DFT code, 4 runs (164 atoms): 485 to 1,834 s each on 16 vCPUs (AMD EPYC, Intel Xeon)."]}